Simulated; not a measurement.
{"property": "adsorption energy", "adsorbate": "CF3COOH", "adsorbate_name": "trifluoroacetic acid", "adsorbate_formula": "C2HF3O2", "surface": "bare anatase TiO₂(101)", "series": ["Adsorption of the carboxylic acids, RCOOH, on bare anatase TiO₂(101), changing the group R", "Adsorption of CF3COOH on bare oxides, changing the oxide"], "definition": "The energy of the slab with one adsorbate, less those of the relaxed clean slab and the free adsorbate, so that a negative one means binding. It has no zero-point, thermal or spin–orbit term.", "method": "Plane-wave PAW DFT, with a dipole correction and Gaussian smearing of 0.01 eV, extrapolated to none. r²SCAN+rVV10 relaxed the slabs at a cutoff of 570 eV with the Γ point. rev-vdW-DF2, RPBE-D3, HSE06-D3 and ωB97M-V are self-consistent single points on those structures, at 510 eV (570 for ωB97M-V). D3 is the dftd3 library's, with zero damping for RPBE and Becke–Johnson damping for HSE06. The free adsorbate is in a box, at Γ. The DFT code's cutoffs are the middle of a smooth edge, and its single points have its search for lower electronic states. The slab's runs have no spin, and that with the adsorbate was tested for a magnetic state.", "slab": "The slab was cut from the bulk crystal, with 4 corrugated layers, of which the lowest is held. Its back is bare and relaxed. Its cell has 96 O and 48 Ti, and one adsorbate on one side, which is 0.86 per nm².", "search": "The learned potential PET-MAD with D3 and another learned potential proposed poses from 240 starts and 48 further moves. DFT took a few steps in 10 trials, and went on to relax 5. The search was for the whole molecule, and didn't look for its reactions, whose products may lie much lower. Starts were put in contact, so a barrier may lie between the gas and a structure here.", "known_errors": "Against 25 measured energies of small molecules on bare MgO, TiO₂ and ZnO, r²SCAN+rVV10 passed our check. It missed them by 0.12 eV on average (20% of their mean), always binding too strongly, and changes between like cases by 0.08 eV (23%). The other methods' errors in the energies were 9% in rev-vdW-DF2, 17% in RPBE-D3, 24% in HSE06-D3 and 19% in ωB97M-V. None of those adsorbates had F, so this case counts as unchecked. In 76 adsorptions of molecules on silicon and, less often, its oxide and nitride, mostly weak ones, the mean differences from our values corrected to CCSD(T) were 8% (0.05 eV) for r²SCAN+rVV10, 10% for rev-vdW-DF2, 12% for ωB97M-V, 15% for RPBE-D3 and 17% for HSE06-D3. In 70 random cases, two searches that were at least as thorough as this one differed by over 0.05 eV in five (by up to 1.2 eV, or about 50%), and in a sixth only one of them found a minimum with the molecule whole. So a lower structure is missed in a few per cent or more. In 25 cases, 1.3 to 2 times the area moved the energy by 0.02 eV on average (1%), and 0.19 at most. In 27 cases on nine crystalline faces, a slab half as thick again moved it by 0.01 eV on average (1%) and 0.08 at most, but on rutile TiO₂(110) the thickness moved it by up to 0.3 eV (12%).", "adsorption_energy_eV": {"r²SCAN+rVV10": -1.33, "rev-vdW-DF2": -1.11, "RPBE-D3": -0.91, "HSE06-D3": -1.25, "ωB97M-V": -1.26}, "agreement": "The 5 functionals agree on the sign. They span 0.42 eV, or 32% of r²SCAN+rVV10's value.", "log10_of_the_desorption_rate_per_s": {"about": "Only an estimate, which takes the binding energy for the barrier. Its prefactor of 1e16 per second is assumed, and could be off by two or three powers of ten. Each 0.1 eV of error in the energy is about another, and r²SCAN+rVV10 mostly binds too strongly, so the true rate is probably higher, and may lie outside the range. A reaction may come first.", "150 °C": {"r²SCAN+rVV10": 0, "range_over_the_functionals": [0, 5]}, "300 °C": {"r²SCAN+rVV10": 4, "range_over_the_functionals": [4, 8]}}, "in_r²SCAN+rVV10": {"geometry": {"about": "A bond here is a distance within 0.4 Å of the sum of two covalent radii, or 0.3 Å with H.", "binding": "1 of its O is bonded to 1 Ti of the surface. It donates 1 hydrogen bond.", "bonds_to_the_surface": {"adsorbate O (which had bonds to 1 C) to surface Ti (which had bonds to 5 O)": {"ang": [2.14], "bond_index_ICOBI": [0.29]}}, "hydrogen_bonds_ang": [{"adsorbate O–H···O": 1.45}], "height_of_its_lowest_O_over_the_outermost_O_ang": 1.2, "its_most_changed_bonds_free_and_adsorbed_ang": {"O–H": [[0.969, 1.051]], "C–O": [[1.335, 1.278], [1.194, 1.226]], "C–F": [[1.34, 1.327], [1.326, 1.338], [1.34, 1.34]]}, "largest_move_in_the_slab_but_for_H_ang": {"Ti": 0.18}, "shortest_distance_to_its_periodic_images_ang": 8.02}, "parts_of_the_energy_eV": {"straining_the_slab": 0.37, "straining_the_adsorbate": 0.31, "joining_the_two_in_those_shapes": -2.01}, "rVV10's_term_within_the_whole_eV": -0.3, "bader_charges_e": {"net_on_the_adsorbate's_atoms": -0.02, "at_its_closest_bonds_before_and_after": {"adsorbate O (which had bonds to 1 C)": [-1.18, -1.26], "surface Ti (which had bonds to 5 O)": [2.29, 2.35]}}, "dipole_of_the_free_adsorbate_debye": 2.21, "shift_of_the_vacuum_level_on_adsorption_eV": 0.08, "other_relaxed_structures": [{"binding": "1 of its O is bonded to 1 Ti of the surface; 1 of its C is bonded to 1 O of the surface. It donates 1 hydrogen bond.", "closest_bonds": ["adsorbate O (which had bonds to 1 C) to surface Ti (which had bonds to 5 O), 1.88 Å", "adsorbate C (which had bonds to 1 C and 2 O) to surface O (which had bonds to 2 Ti), 1.42 Å"], "energy_from_the_same_zero_eV": -0.86}], "structure": {"about": "In Å, from the slab's nearest atom, with z along the outward normal.", "cell_ang": [[11.325, 0.0, 0.0], [0.0, 10.247, 0.0], [0.0, 0.0, 34.0]], "adsorbate": ["O -1.51 0.41 1.93", "C -2.18 1.50 1.88", "O -1.94 2.50 1.21", "C -3.39 1.55 2.84", "F -3.79 0.34 3.22", "F -3.05 2.25 3.93", "F -4.41 2.18 2.25", "H -0.81 0.32 1.15"], "nearest_atoms_of_the_slab": ["O 0.00 0.00 0.00", "Ti -1.85 3.48 -0.69", "O -3.76 3.01 -0.73", "O 0.07 2.99 -0.70", "O -1.84 1.55 -1.47", "O -3.72 0.01 -0.03", "O -1.84 5.13 0.07", "Ti 0.03 1.20 -1.49", "Ti 0.04 -1.64 -0.90", "O -1.84 -2.11 -0.65", "Ti -3.74 1.17 -1.47", "Ti -5.63 3.49 -0.87", "O 0.06 -0.69 -2.38", "O -5.61 5.09 0.01"]}}, "orbital_levels_from_the_vacuum_eV": {"about": "A thin slab's edges differ from a thick crystal's, and may be those of either face. An empty level within 1.2 eV of the vacuum is left out.", "r²SCAN+rVV10": {"clean_slab_over_the_whole_zone": {"highest_filled": -7.73, "lowest_empty": -4.96}, "free_adsorbate": {"highest_filled": -7.88, "lowest_empty": -2.14}, "clean_slab_on_the_mesh": {"highest_filled": -7.85, "lowest_empty": -4.96}, "with_the_adsorbate_on_the_mesh": {"highest_filled": -7.93, "lowest_empty": -5.05, "shares_of_those_on_the_adsorbate": [0.0, 0.0]}}, "HSE06": {"clean_slab_over_the_whole_zone": {"highest_filled": -8.46, "lowest_empty": -4.55}, "free_adsorbate": {"highest_filled": -8.9, "lowest_empty": -1.68}, "clean_slab_on_the_mesh": {"highest_filled": -8.58, "lowest_empty": -4.55}, "with_the_adsorbate_on_the_mesh": {"highest_filled": -8.67, "lowest_empty": -4.65, "shares_of_those_on_the_adsorbate": [0.0, 0.0]}}}, "runs_below": "They are those on the slab with its adsorbate, and any that ran out of memory. The references' had like inputs, and are left out with their warnings. The first steps were stopped after six on purpose, which the DFT code can call a failure.", "run_times": ["relaxations with a learned potential, and not DFT (152 atoms): 43 s on one shared H100.", "search for poses with the learned potential PET-MAD-S 1.6.0 and D3 (152 atoms): 2,188 s on 16 vCPUs (AMD EPYC).", "r²SCAN+rVV10 first steps from several poses in the DFT code, 3 runs (152 atoms): 281 to 408 s each on 8 vCPUs (AMD EPYC, Intel Xeon).", "r²SCAN+rVV10 relaxation, 5 runs (152 atoms): 118 to 365 s each on 8 vCPUs (AMD EPYC, Intel Xeon).", "r²SCAN+rVV10 single point, 2 runs (152 atoms): 223 to 318 s each on 8 vCPUs (AMD EPYC).", "rev-vdW-DF2 and RPBE single points (152 atoms): 51 s on 8 vCPUs (AMD EPYC).", "HSE06 single point (152 atoms): 751 s on 8 vCPUs (AMD EPYC).", "run in the DFT code that needed more memory: 1,191 s on 8 vCPUs (Intel Xeon).", "ωB97M-V single point (152 atoms): 1,512 s on 16 vCPUs (AMD EPYC)."]}